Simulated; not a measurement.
{"title": "On bare anatase TiO₂(101), one Ti atom takes 2 dmae", "sort": "removal by an acid", "process": "A model of a step in thermal atomic layer etching. Materials and reagents are varied systematically, so this pair needn't be a known or workable etch.", "surface": "bare anatase TiO₂(101). The reacting atom is one of the top Ti atoms, chosen for its low coordination. It starts with 5 O as neighbours.", "notation": "Each energy is that of its equation's right side less the left, so it's negative where energy is released. What isn't in square brackets is a gas. dmae is 2-dimethylaminoethoxide.", "series": [{"series": "On oxides, a metal atom takes 2 dmae", "what_changes": "the surface", "here": "bare anatase TiO₂(101)"}, {"series": "On bare anatase TiO₂(101), one Ti atom takes 2 of an anionic ligand", "what_changes": "the ligand", "here": "dmae"}, {"series": "On bare anatase TiO₂(101), one Ti atom takes one dmae after another", "what_changes": "their number", "here": 2}], "method": {"slab": "The slab was cut from the bulk crystal, with 4 corrugated layers, of which the lowest is held. Its back is bare and relaxed. For this record DFT relaxed all but the 48 held atoms of the slab's 192 (Ti₆₄O₁₂₈), in a periodic cell of 12.73 by 12.73 Å at 107° (1.55 nm²) that is 32.5 Å high.", "dft": "Plane-wave PAW DFT in our DFT code, with a cutoff of 570 eV (around which the plane waves fade out), the Γ point alone, Gaussian smearing of 0.02 eV and a dipole correction. Each gas is one molecule in a box, at the same cutoff. Structures were converged on r²SCAN+rVV10's own forces, to 0.03 eV/Å unless a doubt says otherwise, by our optimiser, in which a learned potential only chooses the next point. Each energy is then a single point with a search for lower electronic states, magnetic ones included. The values in HSE06-D3(BJ), rev-vdW-DF2, RPBE and ωB97M-V are such single points on r²SCAN+rVV10's structures, and not those methods' own minima or saddles. RPBE has no dispersion term, so can put a state that dispersion binds, as it does a large adsorbed molecule, far too high.", "search": "Each changed surface was searched with the potential PET-MAD-S 1.6, learned from r²SCAN without spin, with D3(BJ) added, in 432 to 624 relaxations from random starts, short hot dynamics, ligands placed anew, hops of anions and hops of protons. Only forms in which every ligand is whole and bonded to the reacting atom, and no other metal atom has moved by over 1.6 Å, were counted. Those counts include a deeper search, from new starts and with more moves of anions, for the surface with 1 dmae on its Ti atom and 1 H on its O atoms and the surface with 2 dmae on its Ti atom and 2 H on its O atoms. More starts were then made from these states' forms and their relatives' (with other ligands, or more or fewer, on this slab or a like one), and most were first relaxed and ranked with a second learned potential. Such a start led DFT to the given form of [the surface with 2 dmae on its Ti atom and 2 H on its O atoms]. This record's counts and times leave out that ranking, and the starts that weren't kept. Molecules' shapes and spins were searched with the learned potential OrbMol-v2. DFT relaxed the lowest one or few of each, and its own lowest is given. A lower form may exist."}, "known_errors": ["This sort missed our check against whether acetylacetone etches oxide powders continuously, a little or not at all, which tests only an order. Over 9 cases, the energy of an atom's whole removal from one flat face in r²SCAN+rVV10 put 7 of 20 like pairs (35%) in the measured order, where the mark was 75% and chance gives 50%. So these energies alone don't tell which oxides an acid etches. No other acid was tested. Split afterwards, 4 of 6 pairs of one valence were right, but only 3 of the other 14. The likely reason is that these energies lack the entropy of the gas that is used up, and so favour a metal that takes more ligands.", "A search with twice the effort and another seed led DFT to a form of one of the changed surfaces over 0.1 eV lower in 11 of 46 repeated cases (by up to 1.33 eV). Those repeats were made without any deeper search. On halides, slabs with 1.5 to 2.1 times the atoms changed 12 cases' energies by 0.076 eV on average (2.1% of their mean size), and by at most 0.22. VASP, on the same structures and where it found the same total moments, changed 26 cases' energies by 0.035 eV on average (1.3% of their mean size), and by at most 0.18. A finer k-mesh changed 24 cases' energies by 0.007 eV on average (0.2% of their mean size), and by at most 0.08.", "With two or more ligands on the atom, one search alone can miss a far lower form. ", "Molecules and crystals passed our check of the changes between like cases, against measured or tabulated enthalpies, which include the vibrations that these energies lack. r²SCAN+rVV10's mean errors, with their shares of the enthalpies' mean size, were 0.17 eV (5%) for 19 sublimations of halides, 0.10 eV (9%) for 13 gaseous dimers and adducts, 0.31 eV (33%) for 9 gas reactions that each exchange two to four F for Cl (half of it from InF₃ alone) and 0.33 eV (35%) for 4 reactions that form gaseous acetylacetonates. In the first two groups its values mostly lie above the enthalpies. On r²SCAN+rVV10's structures the four shares were 4, 8, 50 and 52% in HSE06-D3(BJ); 11, 10, 39 and 46% in rev-vdW-DF2; 43, 42, 41 and 53% in RPBE; 4, 5, 35 and 24% in ωB97M-V.", "Energies are electronic ones, extrapolated to no smearing, with no zero-point, thermal or entropy terms and no spin–orbit coupling. They hold for this slab and coverage, and the slab's size wasn't varied for this case.", "These are differences between minima. No barrier was calculated, nor any decomposition of the ligands, and each gas is the one written molecule, though some would condense or form larger ones."], "doubts": ["Some of these results are doubtful; see the notes after them."], "values": [{"quantity": "energy to take up the last ligand from its acid", "definition": "[the surface with 1 dmae on its Ti atom and 1 H on its O atoms] + Hdmae → [the surface with 2 dmae on its Ti atom and 2 H on its O atoms]", "eV": {"r²SCAN+rVV10": -1.61, "HSE06-D3(BJ)": -1.6, "rev-vdW-DF2": -1.35, "RPBE": 0.15, "ωB97M-V": -1.63}, "agreement": "The 4 methods with dispersion agree on the sign, and span 0.28 eV, or 17% of r²SCAN+rVV10's value. RPBE, without dispersion, has the opposite sign to r²SCAN+rVV10."}], "notes": ["With 1 dmae, 1 of the surface's own O has changed site. That state's energy includes this, on which the methods can differ much.", "With 2 dmae, 1 of the surface's own O has changed site. That state's energy includes this, on which the methods can differ much."], "states": {"about": "All of these are r²SCAN+rVV10's, unless a key names another method. An atom's number is its place in the cell, and a bonded neighbour is any atom within about 1.3 times the sum of the covalent radii. A slab's gap and edges are those of the whole thin slab at its k-points, surface states and underside included, so they aren't the material's own. The dipole is the whole cell's, and is positive where its positive end is on top. Numbers differ from state to state. Positions are those of the reacting atom, its ligands and their bonded neighbours, or of the atoms around a vacancy, with the vacuum along +z.", "each": [{"state": "the starting surface", "formula": "Ti₆₄O₁₂₈", "bonded_neighbours_Å": {"Ti181": "O149 1.77, O189 1.82, O173 1.97, O175 1.97, O164 2.03"}, "bonds_that_tie_it_to_the_surface_Å": {"Ti181": [1.77, 1.82, 1.97, 1.97, 2.03]}, "bader_charges_e": {"Ti181": 2.29}, "gap_eV": {"r²SCAN+rVV10": 2.84, "HSE06-D3(BJ)": 3.98}, "band_edges_from_the_vacuum_eV": {"r²SCAN+rVV10": {"highest_filled": -7.83, "lowest_empty": -4.99}, "HSE06-D3(BJ)": {"highest_filled": -8.55, "lowest_empty": -4.58}}, "dipole_e_Å": 0.01, "positions_Å": "O149 4.03 8.75 16.42; O164 6.37 7.03 17.39; O173 4.08 6.37 18.14; O175 6.32 9.41 18.14; Ti181 4.79 8.19 17.92; O189 3.51 9.14 18.80"}, {"state": "the surface with 1 dmae on its Ti atom and 1 H on its O atoms", "formula": "Ti₆₄C₄H₁₁NO₁₂₉", "other_starts_relaxed_by_dft_lie_higher_by_eV": [0.14, 0.32, 0.35, 0.35, 0.41], "bonded_neighbours_Å": {"Ti181": "O149 1.85, O164 1.92, O175 1.95, O189 1.97, O194 2.00, N197 2.33", "H193": "O173 0.97"}, "bonds_that_tie_it_to_the_surface_Å": {"Ti181": [1.85, 1.92, 1.95, 1.97]}, "ligands'_bonds_to_metal_atoms_Å": ["dmae: O194–Ti157 2.00, O194–Ti181 2.00, N197–Ti181 2.33"], "rise_from_its_starting_place_Å": 0.09, "bader_charges_e": {"Ti181": 2.33, "O194": -1.19, "N197": -1.07, "sum over the ligands": -0.46}, "gap_eV": {"r²SCAN+rVV10": 2.84, "HSE06-D3(BJ)": 3.97}, "dipole_e_Å": 0.68}, {"state": "the surface with 2 dmae on its Ti atom and 2 H on its O atoms", "formula": "Ti₆₄C₈H₂₂N₂O₁₃₀", "other_starts_relaxed_by_dft_lie_higher_by_eV": [0.1, 0.36, 1.44, 1.44, 1.54, 1.54], "bonded_neighbours_Å": {"Ti181": "O195 1.80, O175 1.96, O173 1.97, O164 1.98, O211 2.03, O149 2.05", "H193": "O189 0.97", "H194": "O189 0.97"}, "bonds_that_tie_it_to_the_surface_Å": {"Ti181": [1.96, 1.97, 1.98, 2.05]}, "ligands'_bonds_to_metal_atoms_Å": ["dmae: O195–Ti181 1.80, N198–Ti183 2.53", "dmae: O211–Ti157 2.00, O211–Ti181 2.03, N214–Ti182 2.40"], "rise_from_its_starting_place_Å": 0.35, "bader_charges_e": {"Ti181": 2.36, "O195": -1.13, "N198": -1.05, "O211": -1.2, "N214": -1.05, "sum over the ligands": -0.97}, "gap_eV": {"r²SCAN+rVV10": 2.57, "HSE06-D3(BJ)": 3.65}, "band_edges_from_the_vacuum_eV": {"r²SCAN+rVV10": {"highest_filled": -6.2, "lowest_empty": -3.63}, "HSE06-D3(BJ)": {"highest_filled": -6.88, "lowest_empty": -3.22}}, "dipole_e_Å": 1.15, "positions_Å": "O149 3.91 8.86 16.59; Ti157 2.44 9.92 17.24; O164 6.25 7.11 17.36; O173 4.00 6.40 18.13; O175 6.25 9.51 17.98; Ti181 4.85 8.17 18.27; Ti182 -0.48 9.73 18.08; Ti183 6.97 11.28 18.09; O189 3.51 4.44 19.98; H193 4.43 4.76 19.94; H194 3.61 3.48 19.90; O195 5.43 8.05 19.97; C196 6.20 8.38 21.09; C197 7.40 9.31 20.92; N198 7.18 10.74 20.55; C199 6.04 11.28 21.31; C200 8.39 11.47 20.98; H201 6.63 7.45 21.48; H202 5.54 8.77 21.87; H203 8.11 8.89 20.21; H204 7.87 9.30 21.92; H205 5.12 10.85 20.94; H206 5.99 12.35 21.16; H207 6.16 11.06 22.38; H208 8.53 11.38 22.06; H209 9.26 11.08 20.46; H210 8.28 12.53 20.72; O211 3.25 9.22 18.93; C212 2.79 9.51 20.24; C213 1.52 8.78 20.64; N214 0.20 9.40 20.36; C215 0.10 10.71 21.04; C216 -0.82 8.52 20.96; H217 3.57 9.18 20.93; H218 2.69 10.60 20.35; H219 1.53 7.79 20.19; H220 1.57 8.65 21.74; H221 0.76 11.44 20.57; H222 -0.91 11.08 20.95; H223 0.37 10.60 22.10; H224 -0.70 8.50 22.05; H225 -0.69 7.51 20.58; H226 -1.81 8.88 20.71"}, {"state": "Hdmae", "formula": "C₄H₁₁NO", "bonded_neighbours_Å": {"H1": "O2 0.97"}, "bader_charges_e": {"H1": 0.57, "O2": -1.14, "N5": -1.05}}]}, "notes_on_the_results": {"doubts": ["In the surface with 2 dmae on its Ti atom and 2 H on its O atoms the ligands come within 2.6 Å of their periodic images, so its energy is that of a crowded layer."]}, "run_times": ["r²SCAN+rVV10 relaxation in our DFT code, with the learned potential PET-MAD choosing the steps, 14 runs (192 to 226 atoms): 127 to 340 s each on 16 vCPUs (AMD EPYC, AMD EPYC 9755, Intel Xeon).", "r²SCAN+rVV10 single point in our DFT code, with a search for lower electronic states, 14 runs (192 to 226 atoms): 193 to 513 s each on 16 vCPUs (AMD EPYC, AMD EPYC 9755, Intel Xeon, Intel Xeon 6975P-C).", "search for low forms with the learned potential PET-MAD and D3(BJ), 6 runs (195 to 226 atoms): 2,826 to 9,672 s each on 16 vCPUs (AMD EPYC, Intel Xeon).", "search for low forms with the learned potential PET-MAD and D3(BJ) (192 atoms): 4,160 s on 32 vCPUs (AMD EPYC).", "rev-vdW-DF2 single point in our DFT code, with a search for lower electronic states, 3 runs (192 to 226 atoms): 182 to 271 s each on 16 vCPUs (AMD EPYC, AMD EPYC 9755).", "RPBE single point in our DFT code, with a search for lower electronic states, 3 runs (192 to 226 atoms): 100 to 217 s each on 16 vCPUs (AMD EPYC, AMD EPYC 9755, Intel Xeon).", "HSE06-D3(BJ) single point in our DFT code, with a search for lower electronic states (192 atoms): 30 s on one H200.", "ωB97M-V single point in our DFT code, with a search for lower electronic states (192 atoms): 55 s on one H200.", "HSE06-D3(BJ) single point in our DFT code, with a search for lower electronic states, 2 runs (209 to 226 atoms): 32 to 35 s each on one H100.", "ωB97M-V single point in our DFT code, with a search for lower electronic states, 2 runs (209 to 226 atoms): 82 to 84 s each on one H100.", "search for a molecule's low forms with the learned potential OrbMol-v2 (17 atoms): 43 s on 8 vCPUs (AMD EPYC).", "r²SCAN+rVV10 relaxation of a molecule in our DFT code, with the learned potential OrbMol-v2 choosing the steps (17 atoms): 22 s on 16 vCPUs (AMD EPYC).", "r²SCAN+rVV10 single point of a molecule in our DFT code, with a search for lower electronic states (17 atoms): 51 s on 8 vCPUs (AMD EPYC).", "rev-vdW-DF2 single point of a molecule in our DFT code, with a search for lower electronic states (17 atoms): 31 s on 8 vCPUs (AMD EPYC).", "RPBE single point of a molecule in our DFT code, with a search for lower electronic states (17 atoms): 18 s on 8 vCPUs (AMD EPYC).", "HSE06-D3(BJ) single point of a molecule in our DFT code, with a search for lower electronic states (17 atoms): 17 s on one H200.", "ωB97M-V single point of a molecule in our DFT code, with a search for lower electronic states (17 atoms): 19 s on one H200."]}